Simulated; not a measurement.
{"material": "amorphous Si₅₄Ca₃₅La₁₁ oxynitride with 17% N", "family": "silicate glasses and oxynitrides", "design": {"base": "Si", "second": "La", "second_percent": 11, "third": "Ca", "third_percent": 35, "fourth": null, "fourth_percent": 0, "nitrogen": 17}, "nominal_atomic_percent": {"Ca": 14.17, "La": 4.45, "N": 10.12, "O": 49.4, "Si": 21.86}, "method": "One cell of this glass, which learned potentials quenched from the melt and DFT then relaxed. One cell's values scatter about the glass's. Springs kept the hot anions from pairing. So fast a quench leaves more disorder than a real glass has, and the composition may really crystallise or unmix. VASP then calculated the cells in r²SCAN+rVV10 at one k-point, without spin. A cell counts as relaxed if no force is over 0.15 eV/Å. A learned potential proposes how the ions follow a strain or a field, and directions in which it slides are pinned. That can leave one cell's modulus a fifth too high. The moduli are Voigt's averages, an upper bound. Neighbours are counted within 1.32 times the cation's usual distance to its three nearest anions, and their means are over the cations. The mean bond length averages each kind of bond's median. The formation energy is from the elements' crystals and molecules, whose runs had their own cutoff and k-meshes, with no correction. The electrons' responses are plain r²SCAN's. The spectrum is of independent electrons on a finer mesh, with the empty bands raised by HSE06's shift. Tauc's line is fitted where α is 30,000 to 200,000 per cm, and no gap is given where it ends well below the cells' lowest transitions. The index is at 633 nm, from ε∞ in a finite field, with that spectrum's dispersion.", "check_against_measurements": {"summary": "Against measurements on dense films and bulk glasses of oxides and oxynitrides, this method's mean error, and its root-mean-square error in a change, were: density 1% low and 5% (45 cases); Young's modulus 18% low and 21% (29 cases); index 1% high and 3% (34 cases); dielectric constant κ 3% low and 37% (76 cases); Tauc gap 13% low and 23% (31 cases, and 1 with no value). Over amorphous materials of all sorts, they were 1% high and 2% for 50 bond lengths, and 1% high and 13% for 53 coordination numbers. No formation energy or thermal conductivity was compared.", "properties": {"density": {"bar": "met", "least_change_taken_as_resolved": "12%"}, "Young's modulus": {"bar": "missed, with an error in a change of 21% (23% among films), against a bar of 11% and 64% for predicting no change", "least_change_taken_as_resolved": "26%"}, "refractive index": {"bar": "missed, with an error in a change of 4.1% among films, against a bar of 3.5% and 19% for predicting no change", "least_change_taken_as_resolved": "7%"}, "dielectric constant κ": {"bar": "missed, with an error in a change of 37% (45% among films), against a bar of 15% and 90% for predicting no change", "least_change_taken_as_resolved": "45%"}, "Tauc gap": {"bar": "missed, with an error in a change of 23%, against a bar of 9% and 39% for predicting no change", "least_change_taken_as_resolved": "26%"}, "mean bond length": {"bar": "missed, with an error in a change of 2.7% among films, against a bar of 2% and 22% for predicting no change", "least_change_taken_as_resolved": "4%"}, "mean coordination number": {"bar": "missed, with an error in a change of 13% (15% among films), against a bar of 10% and 69% for predicting no change", "least_change_taken_as_resolved": "17%"}}}, "atoms_in_the_cell": {"Ca": 14, "La": 5, "N": 9, "O": 50, "Si": 21}, "density_g_per_cm3": 3.258, "youngs_modulus_gpa": 74.848, "mean_coordination": 4.875, "mean_bond_length_angstrom": 2.081, "formation_energy_ev_per_atom": -2.939, "bulk_modulus_gpa": 65.208, "shear_modulus_gpa": 28.596, "failures": [], "structure_from_the_learned_potential": {"cubic_cell_side_angstrom": 11.271, "positions_angstrom": {"Ca": [[4.913, 8.898, 10.515], [9.502, 4.326, 0.272], [9.535, 9.004, 6.021], [7.857, 6.863, 8.098], [1.65, 2.931, 5.945], [2.365, 9.458, 1.87], [6.288, 0.767, 9.296], [5.023, 4.076, 4.617], [1.776, 5.759, 9.934], [5.464, 8.56, 5.561], [2.375, 8.463, 7.299], [0.68, 0.003, 7.928], [10.608, 8.295, 0.283], [1.584, 3.117, 0.331]], "La": [[11.208, 0.971, 2.845], [5.537, 3.81, 11.201], [7.637, 2.324, 2.691], [7.729, 0.85, 6.197], [8.11, 7.04, 3.687]], "N": [[2.717, 10.983, 6.589], [7.926, 10.76, 10.218], [4.723, 0.691, 2.479], [3.856, 10.938, 11.258], [10.163, 6.866, 7.346], [9.823, 5.109, 5.127], [8.552, 11.253, 1.851], [9.177, 8.993, 3.714], [4.076, 3.394, 2.555]], "O": [[3.235, 4.512, 5.877], [1.741, 10.584, 3.916], [9.694, 3.403, 2.663], [3.516, 2.398, 10.691], [9.553, 3.543, 8.978], [7.541, 7.826, 6.05], [2.067, 1.573, 1.988], [9.303, 0.354, 4.355], [10.994, 1.65, 0.459], [6.191, 10.224, 0.915], [7.36, 2.263, 8.095], [0.13, 2.02, 7.57], [4.668, 5.874, 2.696], [7.132, 4.87, 4.588], [8.969, 6.472, 0.034], [6.9, 10.69, 4.001], [2.086, 5.349, 2.663], [6.014, 1.467, 0.22], [0.813, 3.723, 9.589], [5.637, 11.101, 7.144], [5.917, 7.976, 3.485], [1.11, 6.214, 5.713], [4.391, 10.518, 4.614], [0.135, 4.433, 7.19], [9.46, 8.677, 9.153], [3.441, 5.032, 0.42], [2.557, 6.23, 7.905], [6.613, 6.846, 1.296], [3.039, 1.52, 4.437], [6.758, 7.6, 10.053], [0.525, 7.618, 9.646], [8.475, 2.771, 5.266], [1.003, 7.59, 1.612], [0.22, 9.138, 7.469], [1.582, 0.624, 10.107], [5.897, 1.684, 4.641], [9.091, 10.774, 7.651], [8.305, 8.778, 0.718], [0.462, 5.173, 0.571], [4.065, 9.422, 8.385], [10.594, 10.911, 9.833], [0.441, 3.226, 4.144], [0.467, 10.432, 0.903], [7.152, 4.51, 9.548], [7.989, 4.656, 7.119], [4.202, 8.132, 1.305], [7.418, 3.778, 1.123], [3.888, 0.784, 8.773], [3.59, 7.237, 5.769], [10.842, 5.718, 2.931]], "Si": [[8.328, 4.335, 5.534], [3.429, 1.87, 2.792], [4.096, 10.873, 7.623], [7.823, 10.372, 0.592], [5.154, 0.246, 0.891], [2.703, 5.977, 6.303], [10.572, 4.29, 3.731], [11.106, 3.365, 8.393], [8.549, 10.484, 3.394], [5.497, 0.266, 3.94], [2.862, 11.157, 4.919], [9.154, 10.33, 9.207], [5.267, 7.322, 2.178], [7.983, 3.689, 8.469], [7.644, 7.369, 0.102], [0.234, 0.288, 11.044], [3.22, 0.877, 10.286], [10.825, 7.98, 8.418], [0.811, 6.029, 1.905], [10.928, 5.755, 6.358], [3.512, 4.906, 2.046]]}}, "structure_relaxed_by_dft": {"cubic_cell_side_angstrom": 11.22, "positions_angstrom": {"Ca": [[4.845, 8.853, 10.475], [9.357, 4.282, 0.265], [9.531, 8.964, 5.948], [7.837, 6.879, 8.036], [1.703, 2.885, 5.912], [2.234, 9.314, 2.008], [6.231, 0.767, 9.317], [5.007, 4.076, 4.591], [1.799, 5.722, 9.85], [5.492, 8.521, 5.53], [2.383, 8.443, 7.228], [0.696, 11.209, 7.897], [10.54, 8.262, 0.253], [1.582, 3.107, 0.319]], "La": [[11.12, 0.986, 2.833], [5.52, 3.875, 11.212], [7.534, 2.257, 2.674], [7.679, 0.831, 6.176], [8.094, 6.953, 3.561]], "N": [[2.686, 10.917, 6.543], [7.919, 10.74, 10.19], [4.677, 0.678, 2.459], [4.018, 10.985, 11.036], [10.129, 6.81, 7.321], [9.77, 5.044, 5.117], [8.575, 11.203, 1.869], [9.135, 8.89, 3.661], [4.032, 3.391, 2.536]], "O": [[3.227, 4.503, 5.816], [1.657, 10.518, 3.924], [9.642, 3.256, 2.685], [3.561, 2.466, 10.621], [9.61, 3.478, 8.951], [7.542, 7.849, 6.048], [2.055, 1.536, 1.937], [9.287, 0.264, 4.41], [10.941, 1.646, 0.446], [6.197, 10.196, 0.957], [7.38, 2.209, 8.105], [0.167, 1.985, 7.467], [4.574, 5.893, 2.731], [7.046, 4.991, 4.696], [8.895, 6.433, 0.059], [6.869, 10.649, 3.975], [1.991, 5.269, 2.643], [6.107, 1.54, 0.339], [0.958, 3.648, 9.479], [5.613, 11.031, 7.087], [5.925, 7.963, 3.447], [1.104, 6.214, 5.64], [4.333, 10.432, 4.567], [0.203, 4.411, 7.137], [9.432, 8.632, 9.119], [3.411, 5.08, 0.431], [2.58, 6.224, 7.831], [6.481, 6.819, 1.224], [2.997, 1.492, 4.395], [6.71, 7.581, 9.962], [0.544, 7.58, 9.611], [8.315, 2.788, 5.213], [0.908, 7.517, 1.627], [0.242, 9.086, 7.421], [1.614, 0.651, 10.07], [5.816, 1.665, 4.633], [9.069, 10.726, 7.607], [8.253, 8.728, 0.715], [0.407, 5.114, 0.511], [3.996, 9.439, 8.39], [10.591, 10.848, 9.777], [0.453, 3.178, 4.136], [0.496, 10.365, 0.893], [7.277, 4.389, 9.671], [7.975, 4.625, 7.169], [4.111, 8.153, 1.342], [7.313, 3.92, 1.334], [3.837, 0.906, 8.617], [3.583, 7.235, 5.685], [10.689, 5.608, 2.868]], "Si": [[8.25, 4.347, 5.558], [3.398, 1.857, 2.759], [4.062, 10.857, 7.569], [7.821, 10.338, 0.607], [5.186, 0.283, 0.884], [2.695, 5.973, 6.222], [10.49, 4.198, 3.732], [11.141, 3.321, 8.326], [8.522, 10.398, 3.391], [5.442, 0.244, 3.92], [2.814, 11.087, 4.886], [9.131, 10.29, 9.165], [5.195, 7.322, 2.178], [8.028, 3.624, 8.49], [7.571, 7.34, 0.079], [0.265, 0.287, 10.995], [3.249, 0.959, 10.165], [10.796, 7.932, 8.375], [0.723, 5.947, 1.866], [10.893, 5.719, 6.314], [3.451, 4.904, 2.057]]}}, "run_times": ["melt and quench on the learned potential PET-MAD-S 1.6 (with VASP's single points, to correct its pressure), 6 runs (99 to 103 atoms): 5,817 to 8,461 s each on 4 vCPUs (AMD EPYC).", "r²SCAN+rVV10 relaxation in VASP, 6 runs (99 to 103 atoms): 422 to 1,008 s each on 16 vCPUs (AMD EPYC, Intel Xeon).", "r²SCAN response to a field in VASP, 4 runs (99 to 103 atoms): 1,550 to 8,578 s each on 16 vCPUs (AMD EPYC).", "r²SCAN+rVV10 force constants in VASP, 4 runs (99 to 103 atoms): 623 to 861 s each on 16 vCPUs (AMD EPYC).", "r²SCAN+rVV10 elastic constants in VASP, 6 runs (99 to 103 atoms): 791 to 1,495 s each on 16 vCPUs (AMD EPYC).", "HSE06 levels in VASP, 4 runs (99 to 103 atoms): 143 to 233 s each on 16 vCPUs (AMD EPYC).", "r²SCAN optical spectrum in VASP, 4 runs (99 to 103 atoms): 677 to 1,154 s each on 16 vCPUs (AMD EPYC)."]}